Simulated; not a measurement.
{"formula": "LaAgSeS", "space_group": "R-3m", "property": "Seebeck coefficient against doping and temperature", "of": {"carriers": "holes"}, "method": {"name": "Boltzmann equation at a constant relaxation time, on r²SCAN's bands with spin–orbit coupling and without rVV10", "program": "The DFT code and BoltzTraP2 26.3.1", "known_error": "In our only tests with gaps over 1 eV in r²SCAN, on three oxides and TiCoSb, whose gaps reach 2.2 eV, it fell short of all 14 measured coefficients, typically by a third. Our checks add no k-points between the lines that a note describes, so a value can occasionally be off by several times what they show, above all where many bands cross near an edge, as in a supercell."}, "notes": ["Each mass is that of one parabolic band with as many holes and the same conductivity or Seebeck coefficient.", "The values without an axis are for grains of all orientations side by side.", "While one sign of carrier conducts, the coefficient depends on how the relaxation time changes with energy, and not on its length. The second set of values has scattering in proportion to the density of states, which in doped crystals missed measurements by more, nearly always falling short, and sometimes had the wrong sign.", "Doping only moves the Fermi level in the static crystal's bands, which is crude at 10²¹ per cm³. Phonon drag and polarons are left out, and whether the crystal can be so doped or so heated isn't calculated.", "The remaining notes are on the crystal's structure and ground state.", "r²SCAN+rVV10 puts Cu's and Ag's filled d levels too high, so such a compound's gap is typically 0.6 to 1.1 eV too narrow, and can close."], "caution": "Some of these results are doubtful; see the notes after them.", "values": {"net_doping_per_cm3": [1e+18, 1e+19, 1e+20, 1e+21], "seebeck_coefficient_microvolt_per_K": {"300 K": [671, 473, 275, 95], "600 K": [751, 553, 355, 169], "900 K": [801, 603, 405, 213]}, "seebeck_coefficient_with_scattering_by_density_of_states_microvolt_per_K": {"300 K": [668, 470, 271, 51], "600 K": [712, 513, 314, 117], "900 K": [750, 552, 354, 160]}, "seebeck_coefficient_by_axis_microvolt_per_K": {"a": {"300 K": [677, 479, 280, 90], "600 K": [748, 549, 351, 163], "900 K": [797, 599, 401, 210]}, "c": {"300 K": [652, 454, 258, 116], "600 K": [763, 564, 368, 190], "900 K": [813, 615, 417, 224]}}, "conductivity_over_relaxation_time_1e18_per_ohm_m_s": {"300 K": [0.011, 0.11, 1.1, 12], "600 K": [0.011, 0.11, 1.1, 11], "900 K": [0.011, 0.11, 1.1, 11]}, "conductivity_over_relaxation_time_by_axis_1e18_per_ohm_m_s": {"a": {"300 K": [0.013, 0.13, 1.3, 14], "600 K": [0.013, 0.13, 1.3, 13], "900 K": [0.013, 0.13, 1.3, 13]}, "c": {"300 K": [0.0076, 0.076, 0.73, 6.8], "600 K": [0.0076, 0.076, 0.76, 8.0], "900 K": [0.008, 0.08, 0.8, 8.2]}}, "fermi_level_below_the_valence_band_top_eV": {"300 K": [-0.15, -0.09, -0.02, 0.08], "600 K": [-0.33, -0.22, -0.09, 0.06], "900 K": [-0.54, -0.36, -0.18, 0.02]}, "conductivity_mass_in_electron_masses": {"300 K": [2.5, 2.5, 2.5, 2.4], "600 K": [2.5, 2.5, 2.5, 2.5], "900 K": [2.5, 2.5, 2.5, 2.5]}, "seebeck_mass_in_electron_masses": {"300 K": [4.0, 4.0, 3.9, 3.4], "600 K": [3.7, 3.7, 3.7, 3.7], "900 K": [3.6, 3.6, 3.6, 3.6]}, "highest_power_factor_over_relaxation_time_1e10_W_per_m_K2_s": {"300 K": 11, "600 K": 33, "900 K": 50}, "doping_at_that_power_factor_per_cm3": {"300 K": 4e+20, "600 K": 1e+21, "900 K": 1e+21}, "seebeck_coefficient_at_that_power_factor_microvolt_per_K": {"300 K": 159, "600 K": 169, "900 K": 213}, "gap_of_these_bands_eV": 2.07}, "structure": {"cell": {"a": 4.573, "c": 33.375}, "sites": [["Ag", "6c", 0, 0, 0.1937], ["La", "6c", 0, 0, 0.3908], ["Se", "6c", 0, 0, 0.1124], ["S", "6c", 0, 0, 0.3025]], "relaxed_in": "r²SCAN+rVV10", "starting_structure": "a calculated one from the Alexandria database"}, "ground_state": {"method": "r²SCAN+rVV10", "program": "dft", "energy_above_hull_meV_per_atom": 41, "magnetic_order": "none"}, "notes_on_the_results": {"notes": ["The bands have a gap of 2.07 eV, against a gap of 2.10 eV without spin–orbit coupling. r²SCAN puts empty f bands too low and filled ones too high, so these results would be unreliable if the narrow f bands of La lay near a band edge, which this calculation doesn't tell.", "Within 0.3 eV of their top, the valence bands have maxima at Γ (one valley), at Γ (one valley, 0.05 eV lower) and at Γ (one valley, 0.21 eV lower).", "The sums count the calculated bands' states within 1.2 eV of the band edges, with BoltzTraP2's limit on the Fermi function's argument (fd._FD_XMAX) set to 60. For the second set, our script finds the mean squared velocity at each energy in bins of 0.005 meV, on up to eight randomly shifted k-meshes.", "BoltzTraP2 interpolated the bands from 504 k-points that symmetry leaves distinct, and misses further points near the edges by about 1 meV. The crystal's lattice planes lie up to 11.1 Å apart, so each k-point near a band edge was put on a line of 16 across the zone, at right angles to those planes. As a check, the sums were repeated with lines of half as many, and with a Fourier series that is smoother from one line to the next, each time with other random shifts. That changes the given tables of Seebeck coefficients and conductivities by 1% or less, with a coefficient's size taken as at least 86 μV/K and at most 500.", "The highest power factor is sought among the dopings of 10¹⁷ to 10²¹ per cm³ that give the coefficient the carriers' own sign, and leave the Fermi level within 0.5 eV of the gap. At 600 and 900 K it is still rising at one of those limits."]}, "run_times": {"this_property": ["r²SCAN single point, 2 runs (8 atoms): 6 s (50 k-points) and 11 s (242 k-points) on 4 vCPUs (AMD EPYC).", "r²SCAN single point with band energies, 2 runs (8 atoms, 50 k-points): 8 s (bands at 20 k-points) and 32 s (bands at 57 k-points) on 4 vCPUs (AMD EPYC).", "r²SCAN+SOC single point with band energies, 2 runs (8 atoms, 50 k-points): 10 s (bands at 84 k-points) and 23 s (bands at 32 k-points) on 16 vCPUs.", "r²SCAN+SOC single point with band energies (8 atoms, 50 k-points, bands at 3 k-points): 23 s on 4 vCPUs (Intel Xeon).", "r²SCAN+SOC single point with band energies, 2 runs (8 atoms, 50 k-points): 1.7 min (bands at 207 k-points) and 4.9 min (bands at 208 k-points) on 4 vCPUs (Intel Xeon).", "BoltzTraP2, band interpolation and Boltzmann transport, 3 runs (8 atoms, 11 bands): from 11 s (256 irreducible k-points) to 16 s (504 irreducible k-points) on 4 vCPUs (AMD EPYC), summing to 43 s.", "BoltzTraP2, band interpolation and search for valleys (8 atoms, 11 bands, 95 irreducible k-points): 3 s on 4 vCPUs (Intel Xeon).", "Together these used 44 vCPU-minutes."]}}